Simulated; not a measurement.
{"formula": "C9H6Cl4N4O2", "space_group": "P-1", "property": "Bader charges", "method": {"name": "r²SCAN+rVV10, with Bader's analysis of the density", "program": "our DFT code", "known_error": "In our tests on over 100 crystals, our DFT code's and VASP's mean charges of an element differed by 0.01 e in the median, and by about 0.3 e at most, in perchlorates, where our DFT code's match a calculation with all the electrons."}, "notes": ["Sites are numbered by element in the order of the structure's list, and are given only where an element's atoms differ by 0.05 e or more.", "A Bader charge is not an oxidation state: in a salt it's usually smaller, and in an alloy it also counts how the atoms share the space.", "Our own script averages the atoms' charges, and gives any maximum of the density on a bond between two like atoms of a non-metal or metalloid to those atoms."], "caution": "The crystal's structure or ground state is in some doubt; see the notes after the results.", "values": {"mean_charges_e": {"C": 0.65, "H": 0.43, "O": -1.2, "N": -1.32, "Cl": -0.2}, "charges_of_unlike_sites_e": {"C1": 0.05, "C2": 0.13, "C3": 0.14, "C4": 1.54, "C5": 1.16, "C6": 0.09, "C7": 1.15, "C8": 1.55, "C9": 0.07, "H1": 0.54, "H2": 0.11, "H3": 0.48, "H4": 0.48, "H5": 0.47, "H6": 0.49, "Cl1": -0.15, "Cl2": -0.15, "Cl3": -0.24, "Cl4": -0.24}, "mean_basin_volumes_Å3": {"C": 7.5, "H": 3.4, "O": 19.1, "N": 15.2, "Cl": 27.5}}, "structure": {"cell": {"a": 7.032, "b": 7.791, "c": 11.474, "alpha": 101.56, "beta": 102.42, "gamma": 95.63}, "sites": [["C", "2i", 0.0018, 0.091, 0.3527], ["C", "2i", 0.079, 0.5267, 0.7313], ["C", "2i", 0.0976, 0.5608, 0.273], ["C", "2i", 0.1419, 0.6642, 0.8485], ["C", "2i", 0.148, 0.0064, 0.1811], ["C", "2i", 0.1566, 0.0385, 0.7063], ["C", "2i", 0.1599, 0.1439, 0.8222], ["C", "2i", 0.156, 0.4854, 0.1574], ["C", "2i", 0.1545, 0.1155, 0.2965], ["H", "2i", 0.0077, 0.2653, 0.0074], ["H", "2i", 0.0067, 0.1731, 0.4417], ["H", "2i", 0.2901, 0.9413, 0.0429], ["H", "2i", 0.3157, 0.3414, 0.9688], ["H", "2i", 0.4181, 0.1097, 0.1652], ["H", "2i", 0.4298, 0.2935, 0.8492], ["O", "2i", 0.291, 0.772, 0.8843], ["O", "2i", 0.305, 0.5298, 0.1266], ["N", "2i", 0.0049, 0.3538, 0.09], ["N", "2i", 0.0074, 0.1203, 0.8739], ["N", "2i", 0.2915, 0.028, 0.1219], ["N", "2i", 0.3106, 0.273, 0.8831], ["Cl", "2i", 0.2143, 0.4966, 0.6268], ["Cl", "2i", 0.2376, 0.725, 0.3857], ["Cl", "2i", 0.3522, 0.0727, 0.6405], ["Cl", "2i", 0.3547, 0.2778, 0.3659]], "relaxed_in": "r²SCAN+rVV10", "starting_structure": "a measured one from the Crystallography Open Database"}, "ground_state": {"method": "r²SCAN+rVV10", "program": "our DFT code", "energy_above_hull_meV_per_atom": 193, "magnetic_order": "none"}, "notes_on_the_results": {"notes": ["The remaining notes are on the crystal's structure and ground state.", "In our tests on crystals of molecules, so narrow a gap in r²SCAN+rVV10 was typically 25 to 40% narrower than HSE06's, which may itself be too narrow."]}, "run_times": {"this_property": ["Our DFT code, r²SCAN+rVV10 single point with Bader charges (50 atoms, 80 k-points): 53 s on 16 vCPUs (AMD EPYC)."]}}